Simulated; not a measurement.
{"material": "amorphous SiO₂/largely crystalline HfO₂ with an oxide layer of 75% V and 25% Ge", "family": "dipole layers between amorphous silica and largely crystalline hafnia", "design": {"dopant": "Ge", "codopant": "V", "share": 75}, "added_cations_1e14_per_cm2": {"Ge": 1.81, "V": 5.44}, "method": "Learned potentials made this structure. NEP89 quenched the two films, and PET-MAD relaxed them, and then, with every mass set to 25 u, melted the middle of the stack at 5000 K, held it at 3200 K for 4.5 ps, cooled it to 1400 K in 9 ps and then to 100 K, and relaxed it. r²SCAN at 500 eV (PAW, Γ point, dipole correction) then relaxed it for up to 12 steps, towards 0.12 eV/Å. Atoms tagged 0 stayed where the potentials put them, and those tagged 2 moved as one body. The undoped stacks' and crystalline oxides' values were calculated beforehand in the DFT code, with the same PAW files. A threshold shift is the vacuum step of a blank, which is the same stack with a layer of HfO₂, less this stack's.", "check_against_measurements": "This method missed its check: for six elements, differences between mean shifts were 0.32 V off, where 0.25 was allowed and predicting no change gives 0.44. That supports a large change's direction, and not its size. The other quantities are unchecked. No measured shift was compared for Ge. No measured shift was compared for V.", "limits": "There is no silicon channel, gate metal or fixed charge, and the layer was put at the interface by hand. The potentials have no explicit long-range electrostatics. PET-MAD's energies favour large dipoles more than r²SCAN's do, so it probably exaggerates differences between layers. The slab's free faces can set its gap. The melt's height is fixed by an assumed volume for each oxide, which the added thickness mostly repeats.", "note": "This is one small glass. Its step scatters from glass to glass by 0.6 to 1.2 V, depending on the layer, so only the mean of many is a prediction. A state's shares are as the DFT code divides it among the atoms, and another division would give other shares.", "zero_of_the_shifts": "The blank only adds HfO₂ to HfO₂, which should shift nothing, yet its vacuum step lies 0.26 ± 0.05 V from that of the stack with no layer, for an unknown cause. So the zero of these shifts is unsure by about that much, and those from the blank were mostly more negative than the measured ones.", "threshold_shift_of_all_cells_V": {"mean": -0.283, "standard_error": 0.065, "cells": 126, "mean_from_the_stack_with_no_layer": -0.012}, "r2SCAN": {"vacuum_step_hafnia_less_silica_eV": -0.524, "slab_gap_eV": 1.217, "highest_filled_state_shares": {"Si": 0.0, "O": 0.94, "Hf": 0.06, "V": 0.0, "Ge": 0.0}, "lowest_empty_state_shares": {"Si": 0.0, "O": 0.24, "Hf": 0.02, "V": 0.73, "Ge": 0.0}, "threshold_shift_V": -0.636, "largest_force_left_eV_per_angstrom": 0.135, "dopants": {"Ge": {"effective_coordination_number": 4.08, "oxygen_bond_angstrom": 1.776, "share_of_its_oxygens_on_Si": 0.44, "share_of_its_oxygens_on_Hf": 0.78}, "V": {"effective_coordination_number": 4.09, "oxygen_bond_angstrom": 1.73, "share_of_its_oxygens_on_Si": 0.26, "share_of_its_oxygens_on_Hf": 0.61}}, "Si_O_Si_bridges": 41, "oxygens_on_one_Si": 14, "O_O_bonds": 0}, "structure_from_the_learned_potentials": {"cell_angstrom": [10.5, 10.5, 30.0], "elements": "Si Si O O Si O Si O Si Si O O O O O O Si O O Si O O Si O O O O O Si O O O O Si O O Si Si O O Si O Si Si O O Si Si O O O O O O Si O O O O O O O Si O O Si O Si Si O O Si O O O O O O Hf O Hf O O O Hf O O O O O O O Hf O O Hf O O O Hf O Hf Hf Hf Hf O Hf O Hf Hf O Hf O O O O O Hf O O Hf Hf O O Hf Hf O O O O O O O O O Hf Hf O O O Hf O Hf Hf O O O O V Ge O V O O O O V O O V O O O O Ge O V O O O V", "tags": "010100001110000111011110010011111110011000011100010101100011100111101110222111122111211111221222111121221221211221212112212121111211122211211112111111111111111111111111111", "positions_angstrom": [[4.026, 0.804, 6.082], [7.482, 3.153, 12.196], [7.85, 9.579, 5.236], [7.729, 6.301, 10.195], [6.425, 9.243, 5.993], [7.815, 1.216, 8.45], [9.622, 6.257, 5.911], [5.628, 2.714, 8.729], [4.986, 7.596, 10.892], [1.814, 3.232, 10.08], [1.809, 5.59, 11.728], [0.784, 2.546, 5.391], [5.471, 4.987, 5.442], [0.204, 5.222, 5.21], [9.85, 6.064, 7.53], [5.559, 7.532, 9.365], [6.718, 1.854, 9.485], [1.716, 9.932, 9.434], [6.724, 6.075, 7.503], [6.497, 6.242, 9.095], [0.494, 4.143, 9.68], [3.31, 3.93, 10.026], [1.872, 5.204, 13.302], [9.876, 7.841, 5.564], [8.093, 5.905, 5.401], [5.538, 9.012, 11.452], [2.8, 4.302, 5.33], [1.184, 4.244, 7.404], [7.33, 6.244, 11.822], [0.537, 1.0, 13.507], [1.367, 6.432, 9.197], [2.119, 2.022, 9.077], [6.082, 2.717, 13.023], [4.607, 3.954, 9.029], [5.616, 5.012, 9.658], [3.598, 0.368, 7.615], [8.024, 10.09, 8.359], [1.882, 6.865, 10.69], [5.705, 6.5, 11.858], [4.524, 2.376, 5.926], [1.084, 0.961, 5.694], [5.212, 10.276, 5.609], [9.383, 9.387, 5.806], [6.716, 9.956, 10.884], [8.809, 2.388, 12.738], [1.533, 2.53, 11.513], [1.238, 4.073, 5.792], [2.177, 0.593, 8.404], [4.113, 4.438, 7.583], [8.806, 10.454, 14.114], [6.049, 7.687, 5.595], [3.399, 7.41, 10.789], [2.629, 0.649, 5.213], [7.869, 9.421, 9.831], [5.782, 10.042, 15.957], [6.734, 9.429, 7.596], [9.28, 9.691, 7.411], [1.032, 0.646, 7.282], [7.38, 2.783, 10.627], [3.279, 1.792, 13.368], [0.977, 8.131, 11.185], [10.432, 10.447, 5.112], [4.257, 4.004, 6.025], [5.895, 0.634, 10.137], [7.648, 4.746, 12.397], [1.108, 9.734, 10.933], [10.163, 10.475, 11.2], [0.467, 5.274, 8.424], [1.868, 1.383, 12.609], [8.036, 7.351, 12.766], [2.208, 10.461, 11.895], [6.55, 6.152, 5.908], [5.564, 9.847, 24.076], [8.03, 8.428, 22.733], [3.015, 9.97, 24.189], [7.787, 2.281, 18.373], [8.417, 6.665, 15.631], [0.347, 1.184, 22.235], [10.446, 0.093, 15.372], [0.038, 9.998, 24.232], [9.866, 1.424, 23.879], [2.295, 8.529, 18.358], [0.373, 8.269, 22.226], [9.056, 9.162, 16.278], [9.633, 4.761, 23.746], [0.504, 7.158, 16.501], [10.434, 8.669, 14.233], [0.36, 4.911, 22.192], [1.995, 9.956, 20.491], [9.016, 3.365, 20.544], [3.126, 6.628, 24.116], [8.054, 4.576, 22.562], [3.702, 1.168, 20.031], [0.63, 3.087, 24.025], [8.499, 6.453, 24.207], [6.786, 10.032, 22.506], [3.723, 3.104, 20.609], [5.548, 8.331, 21.94], [5.322, 5.269, 21.994], [9.205, 7.407, 17.66], [5.594, 1.372, 22.27], [3.195, 8.188, 20.1], [4.269, 8.31, 23.627], [1.959, 3.083, 22.5], [5.858, 3.223, 18.121], [2.782, 8.337, 22.213], [1.671, 10.034, 22.582], [4.547, 3.182, 15.379], [4.321, 1.124, 23.88], [8.199, 10.335, 18.439], [9.982, 0.932, 19.363], [9.691, 8.103, 23.784], [0.439, 6.513, 24.088], [4.27, 4.481, 17.988], [2.86, 4.875, 22.272], [7.427, 8.369, 18.28], [5.847, 1.814, 24.888], [4.176, 5.0, 20.284], [2.351, 1.222, 18.622], [8.717, 3.033, 24.588], [6.995, 6.402, 22.689], [8.242, 5.165, 19.84], [8.105, 0.943, 23.158], [7.756, 5.679, 17.871], [4.389, 5.011, 23.781], [8.194, 8.436, 14.469], [1.192, 2.968, 20.479], [4.601, 9.664, 19.888], [6.382, 8.853, 15.075], [3.545, 3.088, 23.95], [7.321, 10.067, 20.313], [5.713, 5.742, 15.639], [9.28, 1.154, 16.732], [5.618, 6.84, 24.063], [2.799, 1.219, 22.358], [1.753, 6.538, 22.518], [3.86, 5.124, 16.048], [7.233, 3.616, 16.382], [6.077, 4.366, 24.567], [9.857, 9.087, 18.673], [1.091, 10.222, 18.668], [1.384, 9.834, 16.577], [6.242, 8.317, 19.89], [6.906, 2.881, 23.648], [4.777, 6.994, 19.518], [0.653, 6.116, 13.932], [4.303, 9.576, 16.571], [3.223, 5.465, 14.11], [4.824, 2.142, 14.108], [7.292, 5.425, 16.178], [6.267, 4.306, 19.701], [8.85, 2.77, 17.088], [2.511, 6.347, 20.443], [10.123, 3.423, 18.138], [2.474, 8.256, 14.883], [3.514, 7.014, 16.773], [2.929, 8.569, 16.639], [7.533, 0.104, 12.086], [7.376, 6.736, 20.703], [10.273, 2.62, 19.74], [1.096, 1.884, 15.836], [9.616, 3.743, 15.682], [6.69, 0.157, 17.093], [1.314, 3.715, 13.741], [9.177, 0.666, 12.526], [5.368, 0.708, 14.847], [0.929, 7.491, 14.912], [9.727, 6.275, 19.218], [1.871, 4.444, 16.306], [5.087, 1.621, 18.741], [0.835, 3.468, 15.431]]}, "structure_after_r2SCAN": {"cell_angstrom": [10.5, 10.5, 30.0], "elements": "Si Si O O Si O Si O Si Si O O O O O O Si O O Si O O Si O O O O O Si O O O O Si O O Si Si O O Si O Si Si O O Si Si O O O O O O Si O O O O O O O Si O O Si O Si Si O O Si O O O O O O Hf O Hf O O O Hf O O O O O O O Hf O O Hf O O O Hf O Hf Hf Hf Hf O Hf O Hf Hf O Hf O O O O O Hf O O Hf Hf O O Hf Hf O O O O O O O O O Hf Hf O O O Hf O Hf Hf O O O O V Ge O V O O O O V O O V O O O O Ge O V O O O V", "tags": "010100001110000111011110010011111110011000011100010101100011100111101110222111122111211111221222111121221221211221212112212121111211122211211112111111111111111111111111111", "positions_angstrom": [[4.026, 0.804, 6.082], [7.649, 3.37, 11.955], [7.85, 9.579, 5.236], [7.751, 6.424, 10.174], [6.425, 9.243, 5.993], [7.815, 1.216, 8.45], [9.622, 6.257, 5.911], [5.628, 2.714, 8.729], [5.023, 7.736, 10.844], [1.848, 3.265, 10.059], [1.884, 5.742, 11.654], [0.784, 2.546, 5.391], [5.471, 4.987, 5.442], [0.204, 5.222, 5.21], [9.85, 6.064, 7.53], [5.572, 7.586, 9.32], [6.852, 2.015, 9.485], [1.752, 9.935, 9.429], [6.724, 6.075, 7.503], [6.511, 6.291, 9.093], [0.514, 4.174, 9.689], [3.338, 3.957, 10.008], [2.045, 5.567, 13.245], [9.876, 7.841, 5.564], [8.093, 5.905, 5.401], [5.598, 9.161, 11.371], [2.8, 4.302, 5.33], [1.184, 4.244, 7.404], [7.389, 6.425, 11.819], [0.744, 1.214, 13.518], [1.384, 6.472, 9.143], [2.118, 2.031, 9.071], [6.27, 2.794, 12.692], [4.636, 3.984, 9.025], [5.632, 5.056, 9.653], [3.598, 0.368, 7.615], [8.024, 10.09, 8.359], [1.922, 6.986, 10.604], [5.753, 6.655, 11.824], [4.524, 2.376, 5.926], [1.084, 0.961, 5.694], [5.212, 10.276, 5.609], [9.383, 9.387, 5.806], [6.92, 10.016, 11.032], [8.938, 2.517, 12.427], [1.621, 2.599, 11.505], [1.238, 4.073, 5.792], [2.177, 0.593, 8.404], [4.113, 4.438, 7.583], [8.997, 10.963, 14.239], [6.049, 7.687, 5.595], [3.428, 7.587, 10.714], [2.629, 0.649, 5.213], [7.928, 9.486, 9.854], [6.066, 10.554, 16.048], [6.734, 9.429, 7.596], [9.28, 9.691, 7.411], [1.032, 0.646, 7.282], [7.594, 3.16, 10.346], [3.494, 1.844, 13.232], [0.986, 8.207, 11.158], [10.432, 10.447, 5.112], [4.257, 4.004, 6.025], [6.308, 0.932, 10.546], [7.768, 4.922, 12.344], [1.171, 9.804, 10.939], [10.278, 10.623, 11.208], [0.467, 5.274, 8.424], [2.049, 1.461, 12.56], [8.075, 7.52, 12.776], [2.303, 10.504, 11.876], [6.55, 6.152, 5.908], [6.066, 10.396, 24.306], [8.532, 8.977, 22.964], [3.517, 10.52, 24.42], [8.18, 2.759, 18.459], [8.656, 7.162, 15.61], [0.874, 1.751, 22.483], [10.693, 0.458, 15.438], [0.54, 10.548, 24.463], [10.368, 1.973, 24.11], [2.657, 9.037, 18.469], [0.87, 8.804, 22.456], [9.306, 9.575, 16.174], [10.135, 5.311, 23.977], [0.708, 7.634, 16.449], [10.602, 9.026, 14.153], [0.902, 5.427, 22.447], [2.318, 10.467, 20.656], [9.382, 4.13, 20.509], [3.628, 7.178, 24.347], [8.556, 5.125, 22.793], [4.01, 1.697, 20.193], [1.132, 3.636, 24.256], [9.001, 7.003, 24.438], [7.288, 10.582, 22.737], [4.047, 3.669, 20.753], [6.042, 8.884, 22.186], [5.839, 5.764, 22.234], [9.332, 8.038, 17.587], [6.096, 1.921, 22.501], [3.503, 8.72, 20.246], [4.771, 8.86, 23.858], [2.461, 3.632, 22.731], [6.243, 3.634, 18.237], [3.284, 8.887, 22.444], [2.173, 10.583, 22.813], [4.702, 3.747, 14.74], [4.823, 1.673, 24.111], [8.452, 10.987, 18.648], [10.339, 1.527, 19.586], [10.193, 8.652, 24.015], [0.941, 7.063, 24.319], [4.783, 4.626, 17.418], [3.362, 5.425, 22.503], [7.681, 9.03, 18.448], [6.349, 2.364, 25.118], [4.598, 5.571, 20.651], [2.681, 1.731, 18.762], [9.219, 3.583, 24.819], [7.497, 6.952, 22.92], [8.479, 5.832, 19.78], [8.607, 1.493, 23.389], [7.812, 6.407, 17.88], [4.891, 5.56, 24.012], [8.352, 8.879, 14.315], [1.519, 3.521, 20.653], [4.929, 10.176, 20.141], [6.65, 9.357, 15.152], [4.047, 3.637, 24.181], [7.689, 10.626, 20.546], [6.054, 6.204, 15.371], [9.659, 1.589, 16.863], [6.12, 7.389, 24.294], [3.301, 1.769, 22.589], [2.254, 7.087, 22.749], [4.206, 5.614, 15.8], [7.639, 4.168, 16.529], [6.579, 4.916, 24.798], [10.1, 9.751, 18.606], [1.407, 10.738, 18.793], [1.662, 10.283, 16.705], [6.579, 8.885, 20.117], [7.408, 3.43, 23.879], [5.131, 7.51, 19.762], [0.839, 6.451, 13.926], [4.582, 10.018, 16.632], [3.396, 6.037, 13.95], [5.026, 2.413, 13.868], [7.525, 5.944, 16.187], [6.468, 4.91, 19.72], [9.27, 3.248, 17.111], [2.884, 6.881, 20.685], [10.533, 3.889, 18.124], [2.642, 8.768, 14.934], [3.743, 7.434, 16.737], [3.179, 9.019, 16.69], [7.864, -0.264, 12.334], [7.771, 7.294, 20.885], [10.638, 3.232, 19.838], [1.473, 2.231, 15.797], [9.961, 4.047, 15.636], [6.98, 0.707, 17.174], [1.656, 4.036, 13.696], [9.376, 0.837, 12.563], [5.624, 1.246, 14.977], [1.143, 7.882, 14.865], [9.958, 6.875, 19.103], [2.225, 4.827, 16.216], [5.489, 2.078, 19.028], [1.208, 3.81, 15.386]]}, "run_times": ["melt and quench of 2 cells with the learned potential PET-MAD, 64 runs (171 atoms): 2,425 to 5,981 s each on 4 vCPUs (AMD EPYC, Intel Xeon).", "r²SCAN relaxation, 128 runs (171 atoms): 120 to 1,253 s each on 16 vCPUs (AMD EPYC, Intel Xeon).", "HSE06 single point, 4 runs (171 atoms): 640 to 1,909 s each on 16 vCPUs (AMD EPYC, Intel Xeon)."]}